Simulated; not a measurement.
{"formula": "Na3Ni2FeO6", "space_group": "C2/m", "property": "relaxed structure and formation energy", "method": {"name": "r²SCAN+U (U = 2.4 eV on Ni and 2.5 eV on Fe)", "program": "our DFT code", "known_error": "On oxides and halides with a U in our tests, it missed measured formation enthalpies by 0.03 eV per atom and volumes by 1% on average. Its competing phases and elements may have used any of our builds. Put on one zero, their energies agreed within 0.13 meV per atom in nine of ten, but about one magnetic run in fifty ended in another state."}, "notes": ["A learned potential took the relaxation's first steps, and DFT finished it. No distortion of lower symmetry was looked for, except any that an order of spins or orbitals brings, so the crystal may be unstable against one.", "The hull is built from a list of measured and predicted phases of these elements, in the same method. Most of those were relaxed by a learned potential and then loosely by DFT, which in a few left the potential's cell as it was.", "The energies of the metals with a U, and of O₂, F₂ and Cl₂, each have a shift that is fitted to measured formation enthalpies.", "A label such as Na1 counts that element's sites, in the structure's order.", "The formation energy is relative to bcc Na, Ni's fitted energy, Fe's fitted energy and O₂'s fitted energy.", "Our list of phases has no other structure of this formula, so none was compared.", "Its gap is called direct or indirect in the zone of the magnetic cell, which is twice as large as the crystal's primitive cell and folds its bands.", "In our tests on oxides, the gap in r²SCAN with a U missed measured ones by 0.5 eV on average, and was about as often too wide as too narrow.", "r²SCAN+U can choose the wrong magnetic order, or give one to a crystal that really has none."], "caution": "Some of these results are doubtful; see the notes after them.", "structure": {"cell": {"a": 5.307, "b": 8.674, "c": 5.611, "beta": 110.15}, "sites": [["Na", "2a", 0, 0, 0], ["Na", "4g", 0, 0.3323, 0], ["Ni", "4h", 0, 0.1668, 0.5], ["Fe", "2d", 0, 0.5, 0.5], ["O", "4i", 0.2176, 0, 0.6927], ["O", "8j", 0.219, 0.3269, 0.7031]], "relaxed_in": "r²SCAN+U (U = 2.4 eV on Ni and 2.5 eV on Fe)", "before_relaxation": {"source": "a calculated one from the Alexandria database", "space_group": "C2/m", "cell": {"a": 5.376, "b": 8.763, "c": 5.694, "beta": 110.09}, "sites": [["Na", "2a", 0, 0, 0], ["Na", "4g", 0, 0.3312, 0], ["Ni", "4h", 0, 0.1672, 0.5], ["Fe", "2d", 0, 0.5, 0.5], ["O", "4i", 0.2176, 0, 0.6914], ["O", "8j", 0.2179, 0.3282, 0.7025]]}}, "values": {"formation_energy_eV_per_atom": -1.495, "energy_above_hull_meV_per_atom": 11, "band_gap_eV": 0.69, "gap_is_direct": false, "least_direct_gap_eV": 0.78, "density_g_per_cm3": 4.63, "volume_Å3_per_atom": 10.1, "magnetic_order": "antiferromagnetic", "kind_of_order_is_decided_in_this_method": true, "net_moment_μB_per_formula_unit": 0.0, "dimensions_of_bonding": 3, "is_polar": false, "nearest_neighbours_Å": {"Ni–O": 1.91, "Fe–O": 2.0, "Na–O": 2.28}, "neighbours": {"Na1": "6 O (4 at 2.35 and 2 at 2.38 Å) [NaO₆ octahedron, angles 79 to 101°]", "Na2": "6 O (2 at 2.28, 2 at 2.34 and 2 at 2.36 Å) [NaO₆ octahedron, angles 75 to 105°]", "Ni": "6 O (2 at 1.91, 2 at 1.93 and 2 at 2.17 Å) [NiO₆ octahedron, uneven bonds, angles 83 to 96°]", "Fe": "6 O (4 at 2.00 and 2 at 2.13 Å) [FeO₆ octahedron, angles 83 to 97°]", "O1": "2 Ni at 1.93 Å (97° apart), 1 Fe at 2.13 Å and 3 Na (2 at 2.36 and 1 at 2.38 Å)", "O2": "2 Ni at 1.91 and 2.17 Å, 1 Fe at 2.00 Å and 3 Na (1 at 2.28, 1 at 2.34 and 1 at 2.35 Å)"}, "shortest_distances_of_other_pairs_Å": {"Na–Na": 2.88, "Ni–Fe": 2.89, "Ni–Ni": 2.89, "Na–Ni": 3.13, "Na–Fe": 3.13}, "lowest_mixture_of_other_formulas": [{"formula": "NaNiO2", "space_group": "C2/m", "share_of_atoms": 0.667, "formation_energy_eV_per_atom": -1.359, "structure_is_from": "the Materials Project"}, {"formula": "NaFeO2", "space_group": "R-3m", "share_of_atoms": 0.333, "formation_energy_eV_per_atom": -1.797, "structure_is_from": "the Materials Project"}], "energy_above_that_mixture_meV_per_atom": 11}, "repeats": [{"of": "relaxation and ground state", "report": ["VASP relaxed Na₃Ni₂FeO₆ again in r²SCAN+U, from our DFT code's structure and magnetic order, with VASP's own PAW files. Our DFT code's values are in brackets.", "It has space group C2/m, with a = 5.295 Å (5.307 Å), b = 8.661 Å (8.674 Å), c = 5.605 Å (5.611 Å), β = 110.13° (110.15°), and no atom shifted by more than 0.004 Å within the cell.", "Formation energy: −1.523 eV per atom (−1.495).", "Volume: 10.05 Å³ per atom (10.10).", "Gap: 0.78 eV (0.69).", "Largest site moment: 4.01 μB (3.97).", "VASP's U acts within its atomic spheres, on other orbitals than our DFT code's, so the codes differ more than they would without a U. VASP's fitted energies for Ni, Fe and O were matched to our DFT code's results, so the formation energies agree partly by construction.", "In the repeat of the ground state's state, each element's largest moment in μB is Ni 1.01 (1.02), Fe 4.01 (3.97) and O 0.24 (0.25).", "The repeat ended in the magnetic order that it was started in.", "VASP can't search for the lowest filling of the d orbitals, so it was started from the one that our DFT code found, and kept that. Started from free atoms instead, it finds the same filling."], "run_times": {"this_calculation": ["The learned potential PET-OMat, finite-difference Hessian to precondition DFT's relaxation (24 atoms): 8 s on 4 vCPUs (AMD EPYC)."]}}], "notes_on_the_results": {"notes": ["Through its 6 O, each Na shares edges with 6 Na, 4 Ni and 2 Fe, and corners with 4 Ni and 2 Fe. Through its 6 O, Ni shares edges with 6 Na, 3 Ni and 3 Fe, and corners with 6 Na. Through its 6 O, Fe shares edges with 6 Na and 6 Ni, and corners with 6 Na.", "Occupations of the d shells' natural orbitals, out of 1 for each spin, with U = 2.5 eV on Fe and 2.4 eV on Ni: Ni, majority 1.00 × 3, 0.99, 0.62 and minority 1.00 × 3, 0.34, 0.23; Fe, majority 1.00 × 3, 0.99 × 2 and minority 0.29, 0.25, 0.10, 0.08 × 2.", "The electrons with a U may settle in several states, and this is the lowest that a search found in this cell."]}, "run_times": {"relaxation_and_ground_state": ["The learned potential PET-OMat, first guess at the structure, which DFT may not use (12 atoms): 9 s on 4 vCPUs (AMD EPYC).", "Our DFT code, r²SCAN+U single point, 13 runs: from 15 s (12 atoms, 84 k-points, spin-polarised) to 30 s (12 atoms, 180 k-points, spin-polarised, light settings) on 4 vCPUs (Intel Xeon), summing to 4.5 min.", "Our DFT code, r²SCAN+U single point, 14 runs (spin-polarised): from 8 s (24 atoms, 90 k-points, light settings) to 42 s (24 atoms, 180 k-points) on 16 vCPUs, summing to 5.2 min.", "Our DFT code, r²SCAN+U search for the lowest filling of the orbitals, 3 runs (spin-polarised, light settings): from 14 s to 32 s (both of those: 12 atoms, 3×3×3 k-mesh) on 4 vCPUs (Intel Xeon), summing to 65 s.", "Our DFT code, r²SCAN+U relaxation, 3 runs (spin-polarised): from 21 s (24 atoms, 80 k-points, 5 steps) to 28 s (24 atoms, 90 k-points, 5 steps) on 16 vCPUs, summing to 73 s.", "Our DFT code, r²SCAN+U single point with band energies, 2 runs (24 atoms, 180 k-points, spin-polarised): 29 s (bands at 173 k-points) and 31 s (bands at 37 k-points) on 16 vCPUs.", "Together these used 2.4 vCPU-hours."]}}